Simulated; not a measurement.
{"formula": "Mg6In5Sn", "space_group": "Cmmm", "property": "relaxed structure and formation energy", "method": {"name": "r²SCAN", "program": "dft", "known_error": "On alloys and other crystals with few anions or none in our tests, it missed measured formation enthalpies by 0.05 eV per atom and volumes by 1.5% on average. Its competing phases and elements may have used any of our builds. Put on one zero, their energies agreed within 0.13 meV per atom in nine of ten, but about one magnetic run in fifty ended in another state."}, "notes": ["The values with spin–orbit coupling rest on a further run, with no atom moved. All the others leave it out.", "The hull is built from a list of measured and predicted phases of these elements, in the same method. Most of those were relaxed by a learned potential and then loosely by DFT, which in a few left the potential's cell as it was.", "The states at the Fermi level are averaged over about 0.1 eV.", "A label such as Mg1 counts that element's sites, in the structure's order.", "The formation energy is relative to hcp Mg, tetragonal In and grey Sn.", "r²SCAN puts grey tin, the reference for Sn, about 0.1 eV per atom too far below white tin, the metal (against the real difference in Mehl et al., arXiv:2010.07168). So a metal's formation energy can be about 0.1 eV too high for each Sn atom, as our fit to measured intermetallics also finds, with a wide scatter. That changes its energy above the hull only where elemental Sn is a competing phase."], "values": {"formation_energy_eV_per_atom": -0.129, "energy_above_hull_meV_per_atom": 31, "cohesive_energy_eV_per_atom": 2.26, "band_gap_eV": 0.0, "states_at_fermi_level_per_eV_per_atom": 0.33, "unenhanced_sommerfeld_coefficient_mJ_per_K2_per_mol_of_atoms": 0.77, "density_g_per_cm3": 5.09, "volume_Å3_per_atom": 22.82, "magnetic_order": "none", "formation_energy_with_spin_orbit_eV_per_atom": -0.131, "band_gap_with_spin_orbit_eV": 0.0, "states_at_fermi_level_with_spin_orbit_per_eV_per_atom": 0.33, "dimensions_of_bonding": 3, "is_polar": false, "nearest_neighbours_Å": {"Mg–In": 3.15, "Mg–Sn": 3.16}, "neighbours": {"Mg1": "6 In (4 at 3.16 and 2 at 3.19 Å), 2 Sn at 3.16 Å and 4 Mg at 3.23 Å [cuboctahedron]", "Mg2": "7 In (4 at 3.15, 1 at 3.16 and 2 at 3.17 Å), 1 Sn at 3.17 Å and 4 Mg at 3.23 Å [cuboctahedron]", "In1": "8 Mg (4 at 3.15 and 4 at 3.16 Å) and 4 In at 3.22 Å [cuboctahedron]", "In2": "8 Mg (4 at 3.15 and 4 at 3.16 Å) and 4 In (2 at 3.22 and 2 at 3.24 Å) [cuboctahedron]", "In3": "8 Mg (2 at 3.15, 4 at 3.17 and 2 at 3.19 Å), 2 In at 3.18 Å and 2 Sn at 3.25 Å [cuboctahedron]", "Sn": "8 Mg (4 at 3.16 and 4 at 3.17 Å) and 4 In at 3.25 Å [cuboctahedron]"}, "lowest_mixture_of_other_formulas": [{"formula": "Mg3In4", "space_group": "Cmmm", "share_of_atoms": 0.583, "formation_energy_eV_per_atom": -0.123, "structure_is_by_analogy": true}, {"formula": "Mg2Sn", "space_group": "Fm-3m", "share_of_atoms": 0.25, "formation_energy_eV_per_atom": -0.26, "structure_is_from": "the Materials Project"}, {"formula": "MgIn", "space_group": "P4/mmm", "share_of_atoms": 0.167, "formation_energy_eV_per_atom": -0.136, "structure_is_from": "the Materials Project"}], "energy_above_that_mixture_meV_per_atom": 31}, "structure": {"cell": {"a": 4.568, "b": 13.708, "c": 8.746}, "sites": [["Mg", "4k", 0, 0, 0.25], ["Mg", "8n", 0, 0.3335, 0.2485], ["In", "2b", 0.5, 0, 0], ["In", "4i", 0, 0.1661, 0], ["In", "4j", 0, 0.1691, 0.5], ["Sn", "2c", 0.5, 0, 0.5]], "relaxed_in": "r²SCAN", "before_relaxation": {"source": "a calculated one from the Alexandria database", "space_group": "C2/m", "cell": {"a": 5.147, "b": 15.23, "c": 7.285, "beta": 91.18}, "sites": [["Mg", "4i", 0.4991, 0, 0.2525], ["Mg", "8j", 0.0002, 0.166, 0.7519], ["In", "2a", 0, 0, 0], ["In", "4g", 0, 0.3339, 0], ["In", "4h", 0, 0.3311, 0.5], ["Sn", "2c", 0, 0, 0.5]]}}, "notes_on_the_results": {"notes": ["DFT reaches this structure both by itself and after a learned potential has taken the relaxation's first steps. No distortion of lower symmetry was looked for, except any that an order of spins or orbitals brings, so the crystal may be unstable against one.", "The crystal's relaxation began in space group C2/m with 12 atoms in the primitive cell, and ended within 0.03 Å of the higher symmetry of space group Cmmm.", "Another structure of this formula, one from Alexandria in space group Immm, is level with the crystal, and has nearly the same volume.", "No moments survive from a start with parallel spins."]}, "run_times": {"relaxation_and_ground_state": ["The learned potential PET-MAD, first guess at the structure, which DFT may not use (12 atoms): 12 s on 4 vCPUs (Intel Xeon).", "r²SCAN single point, 3 runs (12 atoms): from 11 s (120 k-points, light settings) to 24 s (45 k-points, spin-polarised) on 4 vCPUs (AMD EPYC), summing to 59 s.", "r²SCAN single point (12 atoms, 120 k-points, spin-polarised, light settings): 9 s on 16 vCPUs (AMD EPYC).", "r²SCAN relaxation, 6 runs (12 atoms): from 6 s (72 k-points, 2 steps) to 27 s (144 k-points, 13 steps) on 16 vCPUs, summing to 86 s.", "r²SCAN single point with band energies (12 atoms, 162 k-points, bands at 222 k-points): 16 s on 16 vCPUs (AMD EPYC).", "r²SCAN single point with density of states (12 atoms, 81 k-points, 648-point k-mesh for the density of states): 12 s on 16 vCPUs (AMD EPYC).", "r²SCAN+SOC single point with density of states (12 atoms, 81 k-points, 648-point k-mesh for the density of states): 41 s on 16 vCPUs (AMD EPYC).", "Together these used 48 vCPU-minutes."]}}